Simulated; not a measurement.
{"property": "binding energies and charge levels of a defect pair", "host": "wurtzite AlN", "formula": "AlN", "space_group": "P6_3mc", "defect": "Hf on a site of Al next to Mg on a site of Al", "symbol": "Hf_Al–Mg_Al", "method": "The defects' values and the gaps are calculated by DFT, and not measured. The main ones are the hybrid HSE06's, with PBE0's and r²SCAN's beside them where those were obtained. The program is the DFT code, a plane-wave PAW code, at 420 eV, with one mean-value k-point in each supercell. In every functional the cell is held at r²SCAN's lattice, and the host's sites and the distances between them are r²SCAN's. At each charge r²SCAN relaxed many starts in the small cell (sites, bonds made or broken, spins and random moves), and the best of those in the main cell. HSE06 then relaxed the best few at the charges that might be stable, with further starts where a carrier might settle on one atom. PBE0, whose gap is wider, relaxed HSE06's lowest states again. Charged cells have Kumagai and Oba's correction (Phys. Rev. B 89, 195205), by our own code, with the static permittivity. Band edges are the perfect crystal's in the same functional, a hybrid's from a coarse mesh plus r²SCAN's change to a fine one, and they aren't shifted to the measured gap. As a check of the size, r²SCAN's lowest structures were relaxed again in the large cell. There is no spin–orbit coupling, dispersion term or vibrational energy. Each run's spin is collinear and fixed. Open shells with no net spin were tried only on dangling bonds in a covalent crystal, or where some moments had turned over by themselves. Holes on separate anions were mostly tried only with parallel spins, so their net spin is undecided.", "known_error": "Against 60 measured levels of pairs, most of them in Si and none a deep one in an oxide, this method's HSE06 missed by 0.09 eV on average and by at most 0.42, so close levels or spins may be in the wrong order, and 14 of the 60 came out metastable or at or beyond a band's edge. Against 18 measured binding energies HSE06 missed by 0.21 eV on average and by at most 0.74, nearly always binding too strongly. Other functionals' values weren't checked against measurements. Levels in wide-gap oxides and nitrides are probably less sure, since they move with the share of exact exchange. The large cell moved about 95% of r²SCAN's levels and bindings by 0.09 eV or less, though it tends to move a layered host's further. Searching 61 defects again, with three times the random moves, found a lower state in HSE06 for 5 of them, by 0.2 to 0.5 eV, and at 7 of 183 stable charges.", "definitions": "The two parts are nearest neighbours of their kinds of site, and an interstitial lies beside its partner or on an atom beside it. A binding energy is the separate parts' energy less the pair's, so it's positive where they attract. At a fixed charge the parts share it in the cheapest way that their counted states allow, which may leave a hole (h⁺) or an electron (e⁻) to the crystal. At a given Fermi level each has its own stable charge, and electrons come and go at that level. A neutral defect is the lowest of its neutral state and its charged ones with their carriers given to the crystal, at the band's edge or self-trapped. Each charge has the lowest sites, shape and spin that were found for it, so a level may join states on unlike sites. Levels are thermodynamic. Stable charges, structures and unlabelled values are HSE06's. A level at or just beyond an edge is of a localised state, and may lie inside the real gap, above all where HSE06's is too narrow. Another functional's values are for the same charges, from its own valence band, and may lie outside its own gap. They're left out where no such state was obtained in it, or its lowest isn't counted. A state isn't counted if a carrier has over 30% of its weight spread on the far half of the atoms, so shallow, hydrogen-like levels are missing, and such a donor or acceptor shows as charged across the gap. Nor is one in which the host breaks down at an extreme charge, by joining its anions with more holes than the parts bring or by further atoms leaving their sites, though most that have a milder charge's shape do count, as do most pairs with v_O at +2. Such states weren't searched in full. A state's energy is its cell's less the perfect cell's, with its electrons exchanged at the valence band's top and no reservoir for its atoms. Its nearest atoms are in Å from its middle. An atom's moment is the spin in its share of the cell, which can be a neighbour's dangling bond's. A small v is a vacancy.", "notes_with_values_in_HSE06_unless_they_name_another_method": ["Some of these results are doubtful; see the notes after them."], "band_gap_eV": {"HSE06": 5.6, "PBE0": 6.32, "r2SCAN": 4.88}, "binding_energies": {"at_fixed_charge": [{"reaction": "Hf_Al(+1) + Mg_Al(0) → Hf_Al–Mg_Al(+1)", "binding_eV": {"HSE06": 0.17, "PBE0": 0.17, "r2SCAN": 0.19, "r2SCAN_in_the_large_cell": 0.19}}, {"reaction": "Hf_Al(+1) + Mg_Al(-1) → Hf_Al–Mg_Al(0)", "binding_eV": {"HSE06": 0.62, "PBE0": 0.62, "r2SCAN": 0.62, "r2SCAN_in_the_large_cell": 0.61}}, {"reaction": "Hf_Al(0) + Mg_Al(-1) → Hf_Al–Mg_Al(-1)", "binding_eV": {"HSE06": 0.19, "PBE0": 0.18, "r2SCAN": 0.18, "r2SCAN_in_the_large_cell": 0.19}}], "by_fermi_level_in_HSE06": [{"fermi_level": "the valence band's top", "reaction": "Hf_Al(+1) + Mg_Al(0) → Hf_Al–Mg_Al(+1)", "binding_eV": {"HSE06": 0.17}}, {"fermi_level": "mid-gap", "reaction": "Hf_Al(+1) + Mg_Al(-1) → Hf_Al–Mg_Al(0)", "binding_eV": {"HSE06": 0.62}}, {"fermi_level": "the conduction band's bottom", "reaction": "Hf_Al(-1) + Mg_Al(-1) → Hf_Al–Mg_Al(-1) + e⁻", "binding_eV": {"HSE06": 0.04}}], "between_neutral_defects_in_HSE06": {"binding_eV": {"HSE06": 4.88}, "with_their_carriers_in_the_crystal": []}, "further_apart_in_r2SCAN": {"charge": 0, "about": "Some pairings beyond nearest neighbours, on the nearest pair's kinds of site, each relaxed once at its spin, with no search. A negative energy means that it's bound more strongly.", "pairings": [{"sites_apart_Å": 4.37, "energy_above_the_nearest_pair_eV": {"r2SCAN": 0.19}}, {"sites_apart_Å": 4.37, "energy_above_the_nearest_pair_eV": {"r2SCAN": 0.2}}]}}, "stable_charges_in_HSE06": [1, 0, -1], "charge_transition_levels": [{"transition": "(+1/0)", "above_valence_band_eV": {"HSE06": 0.23, "PBE0": 0.6, "r2SCAN": -0.14, "r2SCAN_in_the_large_cell": -0.12}, "below_conduction_band_in_HSE06_eV": 5.37}, {"transition": "(0/-1)", "above_valence_band_eV": {"HSE06": 5.37, "PBE0": 5.75, "r2SCAN": 4.77, "r2SCAN_in_the_large_cell": 4.76}, "below_conduction_band_in_HSE06_eV": 0.23}], "parts_alone": {"Hf_Al": {"stable_charges_in_HSE06": [1, 0, -1], "charge_transition_levels": [{"transition": "(+1/0)", "above_valence_band_eV": {"HSE06": 4.94, "PBE0": 5.32, "r2SCAN": 4.33, "r2SCAN_in_the_large_cell": 4.34}, "below_conduction_band_in_HSE06_eV": 0.66}, {"transition": "(0/-1)", "above_valence_band_eV": {"HSE06": 5.45, "PBE0": 5.83, "r2SCAN": 4.87, "r2SCAN_in_the_large_cell": 4.87}, "below_conduction_band_in_HSE06_eV": 0.15}]}, "Mg_Al": {"stable_charges_in_HSE06": [0, -1], "charge_transition_levels": [{"transition": "(0/-1)", "above_valence_band_eV": {"HSE06": 0.68, "PBE0": 1.04, "r2SCAN": 0.29, "r2SCAN_in_the_large_cell": 0.3}, "below_conduction_band_in_HSE06_eV": 4.92}]}}, "states": [{"method": "HSE06", "charge": 2, "stable_for_fermi_levels_eV": null, "net_spin_μB": 0, "structure": "One Mg lies on a 4-fold site of Al, with 4 N at 2.01 to 2.12 Å. One Hf lies on a 4-fold site of Al, with 5 N at 2.01 to 2.91 Å. Those two atoms are 3.15 Å apart.", "energy_eV": {"HSE06": -16567.444}, "of_which_Kumagai_Oba_correction_eV": 1.045}, {"method": "HSE06", "charge": 1, "stable_for_fermi_levels_eV": [0.0, 0.23], "net_spin_μB": 1, "structure": "One Hf lies on a 4-fold site of Al, with 5 N at 2.02 to 2.92 Å. One Mg lies on a 4-fold site of Al, with 4 N at 1.99 to 2.18 Å. Those two atoms are 3.12 Å apart. Its largest moments, in μB, are 0.66 on N.", "energy_eV": {"HSE06": -16568.282}, "of_which_Kumagai_Oba_correction_eV": 0.403, "nearest_atoms": ["Hf 0.80 0.47 -1.25", "Mg -0.80 -0.47 1.25", "N -2.43 0.52 0.70", "N -0.77 -2.37 0.70", "N 0.89 0.52 0.76", "N 2.47 -0.52 -1.82", "N 0.79 2.41 -1.82", "N -0.89 -0.52 -1.78", "N -0.77 -0.44 3.44"], "next_state_found": {"method": "HSE06", "higher_by_eV": {"HSE06": 0.08}, "net_spin_μB": 1, "structure": "One Mg lies on a 4-fold site of Al, with 4 N at 1.97 to 2.14 Å. One Hf lies on a 4-fold site of Al, with 5 N at 2.00 to 2.94 Å. Those two atoms are 3.10 Å apart. Its largest moments, in μB, are 0.69 on N."}}, {"method": "HSE06", "charge": 0, "stable_for_fermi_levels_eV": [0.23, 5.37], "net_spin_μB": 0, "structure": "One Mg lies on a 4-fold site of Al, with 4 N at 1.99 to 2.07 Å. One Hf lies on a 4-fold site of Al, with 5 N at 1.98 to 2.92 Å. Those two atoms are 3.10 Å apart.", "energy_eV": {"HSE06": -16568.051}, "of_which_Kumagai_Oba_correction_eV": 0, "nearest_atoms": ["Mg 0.81 0.47 -1.24", "Hf -0.81 -0.47 1.24", "N 0.87 0.50 0.84", "N 2.44 -0.54 -1.78", "N 0.76 2.39 -1.78", "N -2.49 0.53 0.70", "N -0.79 -2.43 0.70", "N -0.91 -0.53 -1.68", "N -0.81 -0.47 3.30"], "next_state_found": {"method": "HSE06", "higher_by_eV": {"HSE06": 0.05}, "net_spin_μB": 0, "structure": "One Mg lies on a 4-fold site of Al, with 4 N at 1.99 to 2.04 Å. One Hf lies on a 4-fold site of Al, with 4 N at 1.97 to 2.05 Å. Those two atoms are 3.19 Å apart."}}, {"method": "HSE06", "charge": -1, "stable_for_fermi_levels_eV": [5.37, 5.6], "net_spin_μB": 1, "structure": "One Hf lies on a 4-fold site of Al, with 5 N at 2.04 to 2.92 Å. One Mg lies on a 4-fold site of Al, with 4 N at 2.01 to 2.07 Å. Those two atoms are 3.11 Å apart. Its largest moments, in μB, are 0.32 on Hf.", "energy_eV": {"HSE06": -16562.682}, "of_which_Kumagai_Oba_correction_eV": -0.027, "nearest_atoms": ["Hf 0.85 0.49 1.21", "Mg -0.85 -0.49 -1.21", "N -2.49 0.50 -1.80", "N -0.81 -2.41 -1.80", "N 2.45 -0.62 0.61", "N 0.70 2.44 0.62", "N 0.86 0.50 -1.72", "N -0.91 -0.53 0.86", "N 0.73 0.42 3.32"], "next_state_found": {"method": "HSE06", "higher_by_eV": {"HSE06": 0.07}, "net_spin_μB": 1, "structure": "One Hf lies on a 4-fold site of Al, with 4 N at 2.02 to 2.13 Å. One Mg lies on a 4-fold site of Al, with 4 N at 2.02 to 2.05 Å. Those two atoms are 3.11 Å apart. Its largest moments, in μB, are 0.30 on Hf."}}, {"method": "HSE06", "charge": -2, "stable_for_fermi_levels_eV": null, "net_spin_μB": 2, "structure": "One Hf lies on a 4-fold site of Al, with 4 N at 2.06 to 2.21 Å. One Mg lies on a 4-fold site of Al, with 4 N at 2.01 to 2.05 Å. Those two atoms are 3.11 Å apart. Its largest moments, in μB, are 0.66 on Hf, 0.12 on N and 0.11 on N.", "energy_eV": {"HSE06": -16556.687}, "of_which_Kumagai_Oba_correction_eV": 0.323}], "search": {"charges_tried": [-2, -1, 0, 1, 2, 3, 4], "r2SCAN_relaxations_in_the_small_cell": 444, "r2SCAN_relaxations_in_the_main_cell": 24, "HSE06_relaxations": 15}, "host_crystal": {"lattice": "relaxed in r²SCAN", "primitive_cell_Å": ["3.1066 0.0000 0.0000", "-1.5533 2.6904 0.0000", "0.0000 0.0000 4.9785"], "atoms_Å": ["Al 0.0000 1.7936 0.0010", "Al 1.5533 0.8968 2.4902", "N 0.0000 1.7936 1.9008", "N 1.5533 0.8968 4.3900"], "static_permittivity_in_r2SCAN_xx_yy_zz": [7.7, 7.7, 9.1], "supercells": {"small": {"atoms": 72, "nearest_image_Å": 9.6}, "main": {"atoms": 160, "nearest_image_Å": 12.4, "matrix": [[-4, 0, 0], [1, -2, 2], [2, 5, 0]], "k_point": [0.188, 0.145, 0.25]}, "large": {"atoms": 320, "nearest_image_Å": 15.9}}}, "notes_on_the_results": {"notes_with_values_in_HSE06_unless_they_name_another_method": ["Hf_Al(-1) has another spin within 0.1 eV, so its spin is undecided."]}, "run_times": ["search of many r²SCAN relaxations, four at a time, in the small cell, 11 runs (72 atoms): 410 to 1,169 s each on 16 vCPUs (AMD EPYC).", "r²SCAN relaxation, in the main cell, 28 runs: 25 to 232 s each on 8 vCPUs (AMD EPYC).", "HSE06 band edges, in the primitive cell (4 atoms): 8 s on 32 vCPUs (AMD EPYC).", "r²SCAN band edges, in the primitive cell, 2 runs (4 atoms): 6 to 10 s each on 32 vCPUs (AMD EPYC).", "HSE06 relaxation, in the main cell, 15 runs: 5 to 12 s each on one H100.", "HSE06 relaxation, in the main cell: 260 s on 16 vCPUs (AMD EPYC).", "r²SCAN relaxation, in the large cell: 29 s on 32 vCPUs (AMD EPYC).", "r²SCAN relaxation, in the large cell, 3 runs: 5 to 7 s each on one H100.", "PBE0 relaxation, in the main cell, 4 runs: 4 to 9 s each on one H100.", "PBE0 band edges, in the primitive cell (4 atoms): 9 s on 32 vCPUs (AMD EPYC)."]}